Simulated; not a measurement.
{"molecule": "Al(OH)2", "what": "The cross section and rate for the ionisation of dihydroxoaluminium by electrons, with its polarisability, in the gas", "formula": "H2AlO2", "ligands": {"OH": "hydroxo"}, "about": "Each species is calculated as one molecule in vacuum, in its lowest form found. Molecules are chosen to fill series, and some have never been made.", "series": ["The ions of M(OH)2, in the gas", "The ions of Al(OH)X, in the gas", "The ions of AlX2, in the gas", "The ions of AlH₂₋ₙ(OH)ₙ, in the gas", "The ions of AlMe₂₋ₙ(OH)ₙ, in the gas", "The ions of AlF₂₋ₙ(OH)ₙ, in the gas", "The ions of AlCl₂₋ₙ(OH)ₙ, in the gas", "The ions of Al(OH)ₙ, in the gas"], "method": {"structure": "The lowest form found of the neutral, a doublet, from starts that the learned potential OrbMol-v2 proposed. It was relaxed in ωB97X-D3(BJ), in PySCF.", "cross_section": "The binary-encounter-Bethe (BEB) model of Kim and Rudd (Phys. Rev. A 50, 3954), a formula with no fitted constant, on the binding and kinetic energies of Hartree–Fock orbitals from PySCF 2.15.1. Those are in def2-TZVP. The level with the largest share (96%) of the orbital that ωB97X-D3(BJ)'s ion lacks is moved to ωB97M-V's vertical ionisation energy, as is any that lies above that, and the others keep Hartree–Fock's energies, which are often too deep. The rates depend strongly on those levels, so they're rougher than the peak. It's the total over all the ions that a collision gives, but leaves out excitation followed by autoionisation. Orbitals of like energies are listed together. Atoms beyond Ne have that basis uncontracted, and SBKJC core potentials, after Huo and Kim (Chem. Phys. Lett. 319, 576). Ionisation from those cores is left out.", "on_G₀W₀'s_levels": "The same sum, on ωB97X-D3(BJ)'s orbitals in that basis, with their binding energies from PySCF's G₀W₀ (density-fitted, by analytic continuation), and with no level moved. Each estimates a band of the photoelectron spectrum, without spin–orbit coupling, though beyond about 20 eV a real band often breaks up into satellites. Levels that DFT puts deeper than 40 eV only keep DFT's energies, and are marked so. A level's make-up is Löwdin's, in the free atoms' orbitals. Each spin has levels of its own, which only roughly stand for the ion's multiplets.", "dipole_and_polarisability": "ωB97M-V without its VV10 term, in PySCF, with all electrons in x2c-TZVPPall and diffuse functions. The polarisability is the electronic part alone, from the dipole in small static fields."}, "checks_against_measurements": ["On 13 measured peak cross sections of main-group molecules (etchants, CO2 and halides of Si, Ga, Ge and Sn), BEB on Hartree–Fock's levels is off by a mean of 1.54 Å² (20.6%), and it misses the limits that were set beforehand (20% in values, 50% in their differences, and 85% of those with the right sign). Its mean signed error is -9.8%, and its largest is 3.71 Å². Its differences between related molecules are 38% off, and 10 of the 11 that are clearly not zero have the right sign. On those 13, BEB on G₀W₀'s levels is off by 22.7%, and misses the limits too. On 7 more (alcohols, oxides of nitrogen and C2H2), which are too few to judge, the two are off by 12.5% and 20.6%, or 16.1% and 19.5% with a rough value for SiMe4.", "The rates, and the cross sections away from the peak, aren't checked.", "On 240 measured photoelectron bands up to 20 eV, of 50 small closed-shell molecules with no metal (matched in order), G₀W₀ is off by a mean of 0.24 eV (1.6%) and at most 1.0 eV, which passes the limit of 3% that was set beforehand. On 58 measured first bands of closed shells, many with heavy atoms, G₀W₀ is off by a mean of 0.15 eV (1.3%) and at most 0.5 eV, which passes the limit of 3% that was set beforehand. Radicals' aren't checked.", "On 16 measured polarisabilities (of hydrides, halides, three metallocenes and OsO4), ωB97M-V is off by a mean of 0.31 Å³ (3.6%), which passes the limit of 6% that was set beforehand, as do its trends. It had no case like this one, so this counts as unchecked."], "vertical_ionisation_energy_eV": {"ωB97M-V": 8.1, "PBE0-D3(BJ)": 8.3, "r²SCAN-D4": 8.27, "B2GP-PLYP-D3(BJ)": 8.17, "CCSD(T)": 8.16}, "Hartree–Fock_orbitals_[binding_eV,kinetic_eV,electrons]": [[8.8, 18.3, 1, "moved to the ionisation energy"], [13.2, 58.0, 2], [13.8, 54.7, 3], [14.3, 56.2, 2], [15.1, 51.6, 1], [17.7, 53.6, 2], [19.0, 46.3, 2], [35.4, 72.1, 4], [558.8, 794.4, 4]], "BEB_cross_section_Å²": {"10 eV": 0.292, "12 eV": 0.573, "15 eV": 1.09, "20 eV": 2.36, "30 eV": 4.27, "50 eV": 5.86, "70 eV": 6.29, "100 eV": 6.22, "200 eV": 5.1, "500 eV": 3.08, "1000 eV": 1.89}, "its_peak": {"eV": 80, "Å²": 6.32}, "BEB_rate_coefficient_for_Maxwellian_electrons_m³_per_s": {"kT = 2 eV": {"value": 3.1e-16, "with_the_methods'_highest_and_lowest_ionisation_energies": [2.7e-16, 3.1e-16]}, "kT = 3 eV": {"value": 1.8e-15, "with_the_methods'_highest_and_lowest_ionisation_energies": [1.7e-15, 1.8e-15]}, "kT = 5 eV": {"value": 9.6e-15, "with_the_methods'_highest_and_lowest_ionisation_energies": [9.1e-15, 9.6e-15]}, "kT = 10 eV": {"value": 4.5e-14, "with_the_methods'_highest_and_lowest_ionisation_energies": [4.4e-14, 4.5e-14]}}, "on_G₀W₀'s_levels": {"G₀W₀_levels_[binding_eV,kinetic_eV,electrons,make-up]": [[8.4, 22.4, 1, "50% Al 3s, 24% Al 3p"], [12.0, 59.3, 2, "99% O 2p"], [12.5, 54.8, 3, "90% O 2p"], [12.9, 59.3, 1, "93% O 2p"], [13.0, 52.9, 1, "84% O 2p"], [13.6, 50.1, 1, "77% O 2p"], [16.6, 55.7, 2, "76% O 2p"], [17.9, 46.6, 2, "73% O 2p"], [30.6, 72.7, 4, "74% O 2s"], [522.4, 793.9, 4, "100% O 1s", "DFT's"]], "BEB_cross_section_Å²": {"10 eV": 0.199, "12 eV": 0.441, "15 eV": 1.26, "20 eV": 2.74, "30 eV": 4.8, "50 eV": 6.57, "70 eV": 7.01, "100 eV": 6.92, "200 eV": 5.64, "500 eV": 3.4, "1000 eV": 2.08}, "its_peak": {"eV": 78, "Å²": 7.04}, "BEB_rate_coefficient_for_Maxwellian_electrons_m³_per_s": {"kT = 2 eV": 2.7e-16, "kT = 3 eV": 1.8e-15, "kT = 5 eV": 1e-14, "kT = 10 eV": 5e-14}, "agreement": "Its first level, at 8.42 eV, is 4% above ωB97M-V's vertical ionisation energy. Its peak is 11% above that on Hartree–Fock's levels, and its rate at kT = 3 eV is 1% below theirs."}, "in_ωB97M-V": {"dipole_moment_D": 2.49, "mean_polarisability_Å³": 6.76}, "atoms_in_ωB97X-D3(BJ)_Å": "Al 0.000 0.000 0.000; O 0.153 1.333 -1.048; H 0.984 1.589 -1.449; O -1.563 -0.305 0.604; H -1.758 -1.029 1.198", "run_times": ["ωB97X-D3(BJ) relaxations of a neutral species, with its vibrations, and its single points in four functionals and with spin–orbit coupling, and its ions at that structure, its Hartree–Fock orbitals and its dipole in small fields, in PySCF (5 atoms): 141 s on 4 vCPUs (AMD EPYC).", "ωB97X-D3(BJ) single points of a neutral and its cation, with the neutral's Hartree–Fock orbitals and G0W0 levels, in PySCF (5 atoms): 22 s on 4 vCPUs (Intel Xeon)."]}